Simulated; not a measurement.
{"formula": "NbMoPt6", "space_group": "Pmm2", "property": "optical response and colour of a metal", "method": {"name": "r²SCAN", "program": "dft", "known_error": "In our tests on 21 metals, its reflectance near 633 nm missed the measured one by 4 percentage points in the median, but by 19 to 28 in copper, TiN and AuAl₂, and in an earlier test by 38 in VN."}, "notes": ["The spectrum is that of independent particles, without local fields or spin–orbit coupling. The free electrons' damping isn't calculated, but taken as 0.1 eV. The transitions between bands are smeared by 0.1 eV, and their lifetimes, which would smooth peaks and dips, are left out.", "A reflectance is a flat surface's at normal incidence, and the colour is that of its mirror reflection in daylight. They and ε are means over polarisations. The film is free-standing and has that mean ε, and the sunlight is AM1.5G. The sphere is far smaller than the wavelength, and a value for a range is a mean over photon energy. The dip is the lowest clear local minimum from 390 to 750 nm, and its place is only rough.", "The lowest plasmon is taken as the first energy at which ε₁ rises through zero with an ε₂ under 2, or under 5 if that zero is sharp."], "structure": {"cell": {"a": 4.58, "b": 5.526, "c": 4.874}, "sites": [["Nb", "1a", 0, 0, 0], ["Mo", "1d", 0.5, 0.5, 0.3186], ["Pt", "1b", 0, 0.5, 0.0118], ["Pt", "1c", 0.5, 0, 0.3166], ["Pt", "2g", 0, 0.2533, 0.4967], ["Pt", "2h", 0.5, 0.2525, 0.8227]], "relaxed_in": "r²SCAN", "starting_structure": "a guess, made by putting other elements into another crystal's structure, and relaxing or resizing it with learned potentials"}, "values": {"unscreened_plasma_energy_of_free_electrons_eV": 3.37, "least_unscreened_plasma_energy_over_polarisations_eV": 2.03, "polarisation_of_plasmon_and_onset": "along b", "lowest_plasmon_eV": null, "interband_onset_eV": null, "reflectance_percent": {"450 nm": 62, "550 nm": 61, "633 nm": 59, "650 nm": 59}, "permittivity_at_633_nm": {"ε1": 13, "ε2": 36}, "dip_in_reflectance": {"wavelength_nm": 660, "reflectance_percent": 59}, "interband_ε2": {"0.5 eV": 49, "0.75 eV": 50, "1 eV": 44, "1.25 eV": 42, "1.5 eV": 38, "2 eV": 36, "3 eV": 31, "5 eV": 9.1}, "colour_CIELAB": {"L*": 82, "a*": -1, "b*": -2, "C*": 2}, "sunlight_absorbed_by_an_opaque_piece_percent": 38, "daylight_through_a_10_nm_film_percent": 10, "width_of_hyperbolic_range_eV": 0.0, "absorption_of_a_small_sphere_in_water_um2_per_um3": {"400 to 700 nm": 7.2, "700 to 1350 nm": 3.0}, "mean_interband_ε2_from_800_to_2500_nm": 44}, "ground_state": {"method": "r²SCAN", "program": "dft", "energy_above_hull_meV_per_atom": 11, "magnetic_order": "none"}, "notes_on_the_results": {"notes": ["The free electrons' plasma energy is 3.37 eV (3.2 along a, 4.5 along b and 2.0 along c). The plasmon is given for light polarised along b, where the crystal conducts best. That polarisation's ε₁ first rises through zero at 1.03 eV, but with an ε₂ of 41 that is too damped to count as a plasmon. That polarisation has no plasmon up to 24 eV.", "For light polarised along b, the ε₂ of the transitions between bands is already over 1 at 0.3 eV, the lowest energy that is looked at, so no onset is given.", "At 633 nm, depending on the polarisation, it reflects 59% along a, 58% along b and 60% along c, a contrast of 2 points.", "The absorption of a small sphere of it in water has no strong, clear peak between 0.5 and 5 eV, but rises to 54 μm² per μm³ by 5 eV. The sphere's plasmon needs ε₁ near −3.5 and a small ε₂.", "From 0.39 eV to 1.03 eV, ε₁ is negative for one polarisation and positive for another, and that is the widest of several such stretches. But to count as hyperbolic it has to be larger in size than ε₂ in both, and no such range is 0.05 eV wide. Within that stretch it comes nearest at 0.53 eV, where ε is 5.0 + 53i along a, −45 + 69i along b and 24 + 36i along c."]}, "run_times": {"this_property": ["r²SCAN single point with independent-particle optics (8 atoms, 490 k-points, 245-point k-mesh for the optics, 147 bands, k·p interpolation between the k-points): 2.4 min on 4 vCPUs (AMD EPYC)."]}}